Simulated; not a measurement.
{"formula": "Cd2ZnS3", "space_group": "Imm2", "property": "point defect", "of": {"defect": "Al on Zn's site"}, "method": {"name": "r²SCAN supercell at one k-point, searched from several starting structures in PBEsol, corrected for its size, and set against HSE06's band edges", "program": "VASP 6.6.1, with our DFT code for the band edges and the permittivity, and pydefect 0.10.1 for the correction"}, "notes": ["Charges from +1 to −1 were calculated, in a supercell of 48 atoms whose images lie 9.9 Å apart. There, at one mean-value k-point, away from Γ, VASP relaxed eleven defect structures with PBEsol, and then, with r²SCAN, the best at each charge that the defect held. A relaxation stops, often at its first step in the second functional, once it is predicted to gain under 4 meV more in the first or 8 meV in the second, and that gain is counted. One that runs out of steps may have up to 50 meV left. The size correction (after Kumagai and Oba) uses a static permittivity of 8.9 to 9.2 by axis.", "Only the nearest neighbours are listed, so longer bonds may be left out.", "The remaining notes are on the crystal's structure and ground state.", "The gap in r²SCAN is typically 20 to 30% too narrow, by our tests."], "caution": "Some of these results are doubtful; see the notes after them.", "structure": {"cell": {"a": 4.013, "b": 12.119, "c": 5.743}, "sites": [["Cd", "4d", 0, 0.3368, 0], ["Zn", "2a", 0, 0, 0.0013], ["S", "2b", 0, 0.5, 0.7219], ["S", "4d", 0, 0.1578, 0.7689]], "relaxed_in": "r²SCAN", "starting_structure": "a calculated one from the Alexandria database"}, "values": {"host_band_gap_eV": 2.37, "stable_charges": [1, 0], "transition_levels": [{"charges": "+1/0", "above_valence_band_eV": 2.34, "below_conduction_band_eV": 0.03, "kind": "shallow donor"}], "formation_energy_with_fermi_level_at_valence_band_top_eV": {"+1": -1.87, "0": 0.47}, "formation_energy_with_fermi_level_in_mid_gap_eV": -0.68, "growth_for_these_energies": {"favours_the_defect": "most", "chemical_potentials_from_elements_at_0_K_eV": {"Al": -0.82, "Zn": -0.34}, "in_equilibrium_with": ["the phases into which the crystal would decompose, in its place", "elemental Cd", "solid CdS from the Materials Project", "solid ZnS from the Materials Project", "solid CdAl₂S₄ from the Materials Project"]}}, "ground_state": {"method": "r²SCAN", "program": "our DFT code", "energy_above_hull_meV_per_atom": 12, "magnetic_order": "none"}, "notes_on_the_results": {"notes": ["Aligned by the mean electrostatic potential, HSE06's valence-band top lies 0.40 eV below r²SCAN's, and its conduction-band bottom 0.20 eV above r²SCAN's, whose gap is 1.76 eV with the supercell's settings. Unless it is said below, a deep level stays put while those edges move, so its depth changes by that edge's shift.", "The level (+1/0) is shallow: no deeper state of its electron was found by a search that began in PBEsol, and a hydrogen-like model with a calculated band mass of 0.18 free-electron masses binds it by roughly 0.029 eV.", "At a charge of +1, it has 4 S at 2.26 to 2.30 Å, where Zn had 4 S at 2.33 to 2.37 Å.", "These energies put the crystal 12 meV per atom above its competing phases of other formulas, which is within the functional's error, so it is taken as level with them, which narrows the chemical potentials' range or fixes them.", "With the Fermi level at the valence-band top, the formation energy is 4.58 eV at a charge of −1. By these runs that charge is never stable, and in a larger cell the defect may not keep it.", "With the Fermi level less than 1.87 eV above the valence-band top its energy is below zero, so it would form until it had pushed the Fermi level back."], "on_the_method": {"known_error": "Twenty donors' levels were 0.15 eV from measured ones on average, but the seven deeper than 0.1 eV were 0.4 off and the worst 1.4; formation energies were 0.5 eV off for Schottky and Frenkel pairs, nearly all in halides, and a like calculation of neutral oxygen vacancies was 0.8 eV off."}}, "run_times": {"this_property": ["Our DFT code, r²SCAN single point (6 atoms, 64 k-points): 4 s on 4 vCPUs (Intel Xeon 6975P-C).", "Our DFT code, HSE06 single point (6 atoms, 72 k-points): 13 s on 16 vCPUs (AMD EPYC).", "Our DFT code, r²SCAN single point with band energies (6 atoms, 135 k-points, bands at 4 k-points): 7 s on 4 vCPUs (Intel Xeon 6975P-C).", "Our DFT code, r²SCAN DFPT Γ-point phonons, permittivity and Born charges with their ground state (6 atoms, 120 k-points, 540-point k-mesh for the density and further k-points of its own for the field's response): 2.2 min on 4 vCPUs (Intel Xeon 6975P-C).", "pydefect, finite-size charge corrections, 10 runs: 1 to 2 s each on 4 vCPUs (AMD EPYC), summing to 18 s.", "Its runs, timed or not, include those on the perfect crystal, and any on an element, but not those behind its hull of competing phases."]}}